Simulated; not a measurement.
{"material": "PdSn₄ on 3C-SiC(001)", "family": "contacts to silicon carbide", "design": {"semiconductor": "3C-SiC", "face": "(001)", "contact": "PdSn4"}, "name": "PdSn₄ on 3C-SiC(001)", "semiconductor": "3C-SiC", "semiconductor_face": "(001)", "contact": "PdSn4", "contact_structure": "relaxed from COD 1536196", "contact_space_group": "Ccce", "spin": "none, so any magnetic order is left out", "terminating_element": null, "segregated_element": null, "method": "Periodic cells of alternating semiconductor and contact, each with two interfaces and its own orientation of the contact, which takes the strain. The learned potential PET-MAD chose each cell's endings and arrangement. Our DFT code then relaxed all but the semiconductor's middle in r²SCAN (PAW, 480 eV). A barrier joins r²SCAN's Fermi level to the bulk's HSE06 band edges through the electrostatic potential in that middle, with spin–orbit coupling in the valence edge. It and the interface energy are means of the cell's two interfaces. The interface energy is against the bulk semiconductor and the strained contact, whose strain energy is the learned potential's, at the chemical potentials given, which are in the middle of any range that is left free, and against the pure element for any added atoms. That with no reservoir has each cell at the potentials that favour it least, of those that the two crystals allow. A relaxation has settled once its forces are under 0.12 eV/Å and the next step promises under 0.03 eV, or once they are under 0.35 eV/Å and two steps have gained under 0.03 eV.", "check_against_measurements": {"summary": "This method failed its comparison with measurements on such contacts. Against 8 published barriers of cleanly laid or reacted contacts on bare 6H-SiC, it was 0.39 eV off (root mean square), and 0.18 eV too high on average. Seven more, on oxygen-covered 3C-SiC, were 0.71 eV too low. Over all 15, the difference between two contacts was 0.51 eV off, which is worse than the 0.41 eV of predicting none, and had the right sign in only 12 of 23 pairs that differ by 0.2 eV or more. Most compounds, and interface energies, are unchecked. The calculated gaps are 0.11 to 0.14 eV under the measured ones in Hara's thesis (Kyoto University). So these values are this method's, and aren't known to be a real contact's.", "properties": {}}, "notes": ["every interface is clean and at 0 K; the search lets the outer 3 to 4 Å of each crystal mix, which for a reactive metal can take up most or all of the contact, as that may be only 11 Å thick", "the search is short and can miss the lowest arrangement, and the barriers have no image lowering or band bending", "the k-mesh is shifted to leave out the zone's centre, so states at a band's very edge aren't sampled; a negative barrier means that the Fermi level lies in the band, and its size is rough", "VASP supplied the band edges' small steps from the k-mesh to the true extrema, and the spin–orbit shift"], "electron_barrier_eV": 0.6, "hole_barrier_eV": 1.62, "hse06_band_gap_eV": 2.22, "interface_energy_J_per_m2": 1.31, "interface_energy_with_no_reservoir_J_per_m2": 2.04, "values_are": "means over the cells", "cells_without_a_result": 0, "barrier_standard_error_eV": 0.14, "barrier_standard_error_is": "from the 0.27 eV by which such a contact's cells usually scatter", "chemical_potentials_against_the_elements_eV": {"Si": -0.36, "C": -0.36, "Pd": -0.63, "Sn": -0.16}, "cells": [{"contact_face": "(111)", "contact_strains_percent": [5.1, -4.7], "area_angstrom2": 56.9, "formula": "C60Pd12Si66Sn25", "electron_barrier_eV": 0.55, "hole_barrier_eV": 1.67, "interface_energy_J_per_m2": 1.17, "rough_electron_barriers_at_the_semiconductors_upper_and_lower_faces_from_the_field_in_its_middle_eV": [0.72, 0.38], "k_mesh": [4, 4, 1], "largest_force_eV_per_angstrom": 0.099, "relaxation_settled": true, "thickest_mixed_layer_angstrom": 0.0, "contact_atoms": 37, "contact_atoms_over_3.6_angstrom_from_the_semiconductors": 25, "structure_from_the_learned_potential": {"lattice_angstrom": [[3.079, 6.157, 0.0], [-6.157, 6.157, 0.0], [2.03, -3.84, 38.677]], "species": ["Sn", "Sn", "Sn", "Sn", "Sn", "Pd", "Sn", "Sn", "Pd", "Pd", "Pd", "Sn", "Si", "Si", "Si", "Si", "Si", "Si", "C", "C", "C", "C", "C", "C", "Si", "Si", "Si", "Si", "Si", "Si", "C", "C", "C", "C", "C", "C", "Si", "Si", "Si", "Si", "Si", "Si", "C", "C", "C", "C", "C", "C", "Si", "Si", "Si", "Si", "Si", "Si", "C", "C", "C", "C", "C", "C", "Si", "Si", "Si", "Si", "Si", "Si", "C", "C", "C", "C", "C", "C", "Si", "Si", "Si", "Si", "Si", "Si", "C", "C", "C", "C", "C", "C", "Si", "Si", "Si", "Si", "Si", "Si", "C", "C", "C", "C", "C", "C", "Si", "Si", "Si", "Si", "Si", "Si", "C", "C", "C", "C", "C", "C", "Si", "Si", "Si", "Si", "Si", "Si", "C", "C", "C", "C", "C", "C", "Si", "Si", "Si", "Si", "Si", "Si", "C", "C", "C", "C", "C", "C", "Si", "Si", "Si", "Si", "Si", "Si", "Pd", "Pd", "Pd", "Pd", "Sn", "Sn", "Sn", "Sn", "Sn", "Sn", "Sn", "Sn", "Pd", "Pd", "Sn", "Sn", "Sn", "Sn", "Sn", "Sn", "Sn", "Sn", "Pd", "Pd", "Sn"], "cartesian_positions_angstrom": [[-3.918, 6.86, -16.394], [-0.014, 8.503, -15.035], [-2.39, 10.27, -15.066], [-1.489, 5.986, -14.095], [0.958, 3.033, -14.034], [-4.3, 6.197, -13.85], [2.216, 6.674, -13.54], [-3.142, 4.198, -12.34], [-3.077, 10.594, -12.316], [0.142, 7.708, -12.229], [0.146, 4.866, -12.213], [-3.162, 7.909, -12.18], [-1.358, 1.546, -10.368], [-1.357, 4.639, -10.367], [1.582, 4.61, -10.359], [-1.334, 7.702, -10.353], [-1.769, 10.768, -10.314], [-5.001, 7.709, -10.32], [-4.652, 6.157, -9.276], [-1.523, 6.17, -9.283], [-1.519, 3.108, -9.271], [-1.538, 9.228, -9.261], [1.555, 6.157, -9.257], [1.515, 3.077, -9.247], [-3.085, 6.165, -8.213], [-3.063, 3.099, -8.186], [-3.094, 9.212, -8.176], [0.019, 6.166, -8.17], [3.066, 6.151, -8.144], [-0.002, 3.098, -8.146], [-3.077, 4.635, -7.104], [-3.081, 7.683, -7.093], [0.005, 7.712, -7.095], [-3.081, 10.759, -7.082], [-0.002, 1.544, -7.072], [-0.002, 4.636, -7.071], [-1.538, 7.699, -5.998], [-4.615, 4.616, -5.997], [-1.544, 4.629, -5.991], [-4.616, 7.693, -5.988], [1.537, 7.703, -5.986], [1.54, 4.617, -5.983], [-1.542, 3.086, -4.902], [-1.54, 6.164, -4.903], [-1.538, 9.236, -4.906], [-4.618, 6.153, -4.904], [1.54, 3.076, -4.9], [1.539, 6.16, -4.9], [3.079, 6.157, -3.81], [0.0, 3.079, -3.81], [0.0, 6.157, -3.81], [0.0, 9.236, -3.81], [-3.079, 6.157, -3.81], [-3.079, 9.236, -3.81], [0.0, 1.539, -2.721], [0.0, 4.618, -2.721], [0.0, 7.696, -2.721], [-3.079, 4.618, -2.721], [-3.079, 7.696, -2.721], [-3.079, 10.775, -2.721], [-1.539, 10.775, -1.633], [-4.618, 7.696, -1.633], [1.539, 4.618, -1.633], [1.539, 7.696, -1.633], [-1.539, 4.618, -1.633], [-1.539, 7.696, -1.633], [-4.618, 6.157, -0.544], [1.539, 3.079, -0.544], [1.539, 6.157, -0.544], [-1.539, 3.079, -0.544], [-1.539, 6.157, -0.544], [-1.539, 9.236, -0.544], [0.0, 9.236, 0.544], [-3.079, 6.157, 0.544], [-3.079, 9.236, 0.544], [3.079, 6.157, 0.544], [0.0, 3.079, 0.544], [0.0, 6.157, 0.544], [-3.079, 4.618, 1.633], [-3.079, 7.696, 1.633], [-3.079, 10.775, 1.633], [0.0, 1.539, 1.633], [0.0, 4.618, 1.633], [0.0, 7.696, 1.633], [1.539, 7.696, 2.721], [-1.539, 4.618, 2.721], [-1.539, 7.696, 2.721], [-1.539, 10.775, 2.721], [-4.618, 7.696, 2.721], [1.539, 4.618, 2.721], [-1.539, 3.079, 3.81], [-1.539, 6.157, 3.81], [-1.539, 9.236, 3.81], [-4.618, 6.157, 3.81], [1.539, 3.079, 3.81], [1.539, 6.157, 3.81], [3.079, 6.156, 4.896], [0.0, 3.078, 4.9], [0.0, 6.156, 4.897], [0.0, 9.234, 4.901], [-3.078, 6.154, 4.897], [-3.078, 9.234, 4.899], [-3.078, 7.691, 5.987], [-0.0, 1.535, 5.989], [-3.078, 10.777, 5.988], [0.0, 7.692, 5.991], [0.0, 4.62, 5.99], [-3.077, 4.618, 5.992], [-4.617, 7.689, 7.076], [-1.54, 7.684, 7.079], [-4.618, 4.617, 7.079], [1.541, 4.624, 7.079], [1.541, 7.69, 7.081], [-1.537, 4.617, 7.083], [1.538, 3.078, 8.153], [-1.544, 9.227, 8.157], [-1.532, 3.074, 8.166], [-4.617, 6.154, 8.18], [-1.538, 6.151, 8.188], [1.54, 6.158, 8.188], [-3.088, 9.229, 9.233], [-0.001, 9.213, 9.236], [0.013, 3.082, 9.256], [-3.081, 6.142, 9.278], [0.005, 0.013, 9.279], [0.001, 6.151, 9.292], [-3.089, 10.769, 10.333], [-3.078, 4.584, 10.34], [-3.088, 7.698, 10.343], [0.008, 7.701, 10.359], [0.004, 4.606, 10.372], [0.016, 1.558, 10.369], [-1.546, 10.535, 11.358], [-1.545, 7.749, 11.432], [-1.547, 4.346, 11.467], [1.55, 4.635, 11.466], [-4.602, 7.857, 11.449], [-1.53, 1.747, 11.485], [-1.73, 6.084, 13.1], [1.61, 6.226, 13.245], [-4.571, 9.343, 13.311], [-1.628, 9.24, 13.335], [-4.771, 6.055, 13.475], [-0.244, 7.407, 14.813], [-2.578, 4.274, 14.908], [-0.361, 2.041, 14.954], [1.182, 4.77, 15.527], [-2.491, 9.22, 15.886], [-4.122, 6.834, 16.484], [0.002, 7.878, 17.734], [-0.324, 1.429, 17.714], [-3.526, 4.442, 17.586], [-0.763, 4.113, 17.704], [-3.168, 11.084, 18.142], [-2.276, 6.512, 19.212], [-4.459, 8.658, 19.287], [-1.073, 1.031, 20.289], [-3.975, 3.89, 20.255], [0.091, 4.964, 20.664], [-5.09, 6.071, 22.08], [-2.332, 5.71, 21.888], [0.891, 2.672, 21.912], [-2.583, 8.43, 22.135]]}, "structure_relaxed_in_r2scan": {"lattice_angstrom": [[3.079, 6.157, 0.0], [-6.157, 6.157, 0.0], [2.126, -3.882, 38.695]], "species": ["Sn", "Sn", "Sn", "Sn", "Sn", "Pd", "Sn", "Sn", "Pd", "Pd", "Pd", "Sn", "Si", "Si", "Si", "Si", "Si", "Si", "C", "C", "C", "C", "C", "C", "Si", "Si", "Si", "Si", "Si", "Si", "C", "C", "C", "C", "C", "C", "Si", "Si", "Si", "Si", "Si", "Si", "C", "C", "C", "C", "C", "C", "Si", "Si", "Si", "Si", "Si", "Si", "C", "C", "C", "C", "C", "C", "Si", "Si", "Si", "Si", "Si", "Si", "C", "C", "C", "C", "C", "C", "Si", "Si", "Si", "Si", "Si", "Si", "C", "C", "C", "C", "C", "C", "Si", "Si", "Si", "Si", "Si", "Si", "C", "C", "C", "C", "C", "C", "Si", "Si", "Si", "Si", "Si", "Si", "C", "C", "C", "C", "C", "C", "Si", "Si", "Si", "Si", "Si", "Si", "C", "C", "C", "C", "C", "C", "Si", "Si", "Si", "Si", "Si", "Si", "C", "C", "C", "C", "C", "C", "Si", "Si", "Si", "Si", "Si", "Si", "Pd", "Pd", "Pd", "Pd", "Sn", "Sn", "Sn", "Sn", "Sn", "Sn", "Sn", "Sn", "Pd", "Pd", "Sn", "Sn", "Sn", "Sn", "Sn", "Sn", "Sn", "Sn", "Pd", "Pd", "Sn"], "cartesian_positions_angstrom": [[-3.961, 6.848, -16.442], [-0.063, 8.475, -14.992], [-2.433, 10.231, -15.008], [-1.503, 5.908, -14.13], [0.869, 3.024, -14.072], [-4.304, 6.201, -13.895], [2.205, 6.64, -13.585], [-3.172, 4.219, -12.329], [-3.076, 10.602, -12.266], [0.16, 7.718, -12.212], [0.142, 4.85, -12.211], [-3.192, 7.905, -12.197], [-1.363, 1.544, -10.357], [-1.341, 4.631, -10.361], [1.559, 4.613, -10.34], [-1.349, 7.696, -10.362], [-1.763, 10.769, -10.295], [-4.997, 7.7, -10.31], [-4.647, 6.152, -9.261], [-1.517, 6.166, -9.28], [-1.519, 3.104, -9.265], [-1.534, 9.222, -9.263], [1.557, 6.158, -9.24], [1.518, 3.073, -9.238], [-3.079, 6.161, -8.203], [-3.062, 3.098, -8.183], [-3.092, 9.203, -8.174], [0.02, 6.167, -8.164], [3.066, 6.145, -8.134], [-0.002, 3.098, -8.141], [-3.075, 4.63, -7.095], [-3.078, 7.681, -7.086], [0.006, 7.711, -7.088], [-3.078, 10.752, -7.075], [0.0, 1.542, -7.067], [0.0, 4.634, -7.063], [-1.536, 7.697, -5.995], [-4.614, 4.614, -5.994], [-1.542, 4.627, -5.987], [-4.615, 7.692, -5.986], [1.538, 7.701, -5.984], [1.541, 4.616, -5.98], [-1.541, 3.084, -4.9], [-1.54, 6.162, -4.9], [-1.537, 9.234, -4.904], [-4.617, 6.153, -4.901], [1.54, 3.075, -4.898], [1.54, 6.159, -4.899], [3.079, 6.157, -3.81], [0.0, 3.079, -3.81], [0.0, 6.157, -3.81], [0.0, 9.236, -3.81], [-3.079, 6.157, -3.81], [-3.079, 9.236, -3.81], [0.0, 1.539, -2.721], [0.0, 4.618, -2.721], [0.0, 7.696, -2.721], [-3.079, 4.618, -2.721], [-3.079, 7.696, -2.721], [-3.079, 10.775, -2.721], [-1.539, 10.775, -1.633], [-4.618, 7.696, -1.633], [1.539, 4.618, -1.633], [1.539, 7.696, -1.633], [-1.539, 4.618, -1.633], [-1.539, 7.696, -1.633], [-4.618, 6.157, -0.544], [1.539, 3.079, -0.544], [1.539, 6.157, -0.544], [-1.539, 3.079, -0.544], [-1.539, 6.157, -0.544], [-1.539, 9.236, -0.544], [0.0, 9.236, 0.544], [-3.079, 6.157, 0.544], [-3.079, 9.236, 0.544], [3.079, 6.157, 0.544], [0.0, 3.079, 0.544], [0.0, 6.157, 0.544], [-3.079, 4.618, 1.633], [-3.079, 7.696, 1.633], [-3.079, 10.775, 1.633], [0.0, 1.539, 1.633], [0.0, 4.618, 1.633], [0.0, 7.696, 1.633], [1.539, 7.696, 2.721], [-1.539, 4.618, 2.721], [-1.539, 7.696, 2.721], [-1.539, 10.775, 2.721], [-4.618, 7.696, 2.721], [1.539, 4.618, 2.721], [-1.539, 3.079, 3.81], [-1.539, 6.157, 3.81], [-1.539, 9.236, 3.81], [-4.618, 6.157, 3.81], [1.539, 3.079, 3.81], [1.539, 6.157, 3.81], [3.078, 6.157, 4.898], [-0.001, 3.079, 4.902], [-0.001, 6.157, 4.9], [-0.0, 9.235, 4.902], [-3.079, 6.156, 4.898], [-3.079, 9.235, 4.9], [-3.081, 7.692, 5.985], [-0.004, 1.536, 5.988], [-3.082, 10.778, 5.986], [-0.003, 7.694, 5.99], [-0.004, 4.62, 5.989], [-3.08, 4.619, 5.989], [-4.62, 7.692, 7.074], [-1.545, 7.685, 7.078], [-4.622, 4.621, 7.075], [1.536, 4.627, 7.077], [1.536, 7.693, 7.082], [-1.542, 4.621, 7.083], [1.535, 3.081, 8.147], [-1.548, 9.231, 8.149], [-1.54, 3.078, 8.165], [-4.621, 6.157, 8.173], [-1.542, 6.153, 8.182], [1.534, 6.159, 8.18], [-3.09, 9.236, 9.227], [-0.013, 9.217, 9.237], [0.008, 3.089, 9.247], [-3.085, 6.145, 9.27], [-0.001, 0.016, 9.268], [-0.005, 6.154, 9.29], [-3.096, 10.777, 10.332], [-3.092, 4.59, 10.334], [-3.083, 7.704, 10.33], [-0.003, 7.703, 10.355], [-0.002, 4.606, 10.358], [0.005, 1.559, 10.349], [-1.555, 10.567, 11.361], [-1.549, 7.719, 11.439], [-1.554, 4.374, 11.466], [1.534, 4.636, 11.462], [-4.609, 7.87, 11.402], [-1.537, 1.744, 11.476], [-1.747, 6.086, 13.131], [1.656, 6.227, 13.266], [-4.6, 9.311, 13.285], [-1.618, 9.243, 13.323], [-4.704, 6.133, 13.47], [-0.262, 7.371, 14.818], [-2.552, 4.28, 14.909], [-0.341, 2.041, 14.993], [1.263, 4.716, 15.486], [-2.347, 9.254, 15.936], [-4.096, 6.851, 16.463], [0.032, 7.899, 17.739], [-0.315, 1.467, 17.754], [-3.518, 4.48, 17.636], [-0.769, 4.154, 17.695], [-3.171, 11.128, 18.132], [-2.22, 6.557, 19.241], [-4.412, 8.688, 19.27], [-0.992, 0.944, 20.323], [-3.96, 3.9, 20.292], [0.065, 4.933, 20.626], [-5.063, 6.031, 22.129], [-2.288, 5.696, 21.915], [0.937, 2.664, 21.901], [-2.553, 8.403, 22.157]]}}, {"contact_face": "(001)", "contact_strains_percent": [6.6, -5.2], "area_angstrom2": 37.9, "formula": "C36Pd9Si40Sn22", "electron_barrier_eV": 0.68, "hole_barrier_eV": 1.55, "interface_energy_J_per_m2": 1.29, "rough_electron_barriers_at_the_semiconductors_upper_and_lower_faces_from_the_field_in_its_middle_eV": [0.88, 0.47], "k_mesh": [6, 4, 1], "largest_force_eV_per_angstrom": 0.082, "relaxation_settled": true, "thickest_mixed_layer_angstrom": 0.0, "contact_atoms": 31, "contact_atoms_over_3.6_angstrom_from_the_semiconductors": 24, "structure_from_the_learned_potential": {"lattice_angstrom": [[-6.157, 0.0, 0.0], [-3.079, -6.157, 0.0], [-1.66, 1.468, 41.015]], "species": ["Sn", "Sn", "Sn", "Sn", "Pd", "Sn", "Sn", "Pd", "Si", "Si", "Si", "Si", "C", "C", "C", "C", "Si", "Si", "Si", "Si", "C", "C", "C", "C", "Si", "Si", "Si", "Si", "C", "C", "C", "C", "Si", "Si", "Si", "Si", "C", "C", "C", "C", "Si", "Si", "Si", "Si", "C", "C", "C", "C", "Si", "Si", "Si", "Si", "C", "C", "C", "C", "Si", "Si", "Si", "Si", "C", "C", "C", "C", "Si", "Si", "Si", "Si", "C", "C", "C", "C", "Si", "Si", "Si", "Si", "C", "C", "C", "C", "Si", "Si", "Si", "Si", "Pd", "Pd", "Pd", "Sn", "Sn", "Sn", "Sn", "Pd", "Sn", "Sn", "Sn", "Sn", "Pd", "Sn", "Sn", "Sn", "Sn", "Pd", "Sn", "Sn", "Sn", "Sn", "Pd"], "cartesian_positions_angstrom": [[-5.768, -1.631, -15.896], [-6.498, -4.521, -15.749], [-3.458, -4.581, -14.951], [-2.637, -1.661, -14.898], [-4.637, -0.043, -14.013], [-6.157, -1.79, -12.554], [-6.232, -4.681, -12.262], [-2.961, -1.359, -12.165], [-4.527, -1.53, -10.358], [-4.314, -4.625, -10.352], [-8.021, -4.609, -10.337], [-1.599, -1.529, -10.314], [-4.608, -3.075, -9.279], [-4.638, 0.003, -9.266], [-1.553, -3.072, -9.257], [-4.599, -6.15, -9.252], [-6.154, -3.086, -8.197], [-6.16, -6.136, -8.188], [-3.084, -3.06, -8.153], [-6.154, -0.015, -8.151], [-6.157, -4.611, -7.09], [-3.082, -1.519, -7.084], [-6.157, -1.554, -7.084], [-3.079, -4.615, -7.08], [-7.695, -4.614, -5.99], [-1.54, -1.538, -5.991], [-4.619, -4.616, -5.99], [-4.619, -1.537, -5.988], [-4.618, -3.077, -4.901], [-1.54, -3.076, -4.902], [-1.539, 0.001, -4.903], [-4.618, 0.002, -4.902], [-3.079, -6.157, -3.81], [-6.157, -6.157, -3.81], [-6.157, -3.079, -3.81], [-3.079, -3.079, -3.81], [-3.079, -4.618, -2.721], [-6.157, -4.618, -2.721], [-6.157, -1.539, -2.721], [-3.079, -1.539, -2.721], [-4.618, -1.539, -1.633], [-1.539, -1.539, -1.633], [-4.618, -4.618, -1.633], [-7.696, -4.618, -1.633], [-4.618, 0.0, -0.544], [-1.539, 0.0, -0.544], [-4.618, -3.079, -0.544], [-1.539, -3.079, -0.544], [-3.079, -3.079, 0.544], [-6.157, -3.079, 0.544], [0.0, 0.0, 0.544], [-3.079, 0.0, 0.544], [-3.079, -1.539, 1.633], [-6.157, -1.539, 1.633], [-3.079, -4.618, 1.633], [-6.157, -4.618, 1.633], [-7.696, -4.618, 2.721], [-4.618, -4.618, 2.721], [-4.618, -1.539, 2.721], [-1.539, -1.539, 2.721], [-1.539, -3.079, 3.81], [-4.618, -3.079, 3.81], [-4.618, 0.0, 3.81], [-1.539, 0.0, 3.81], [-6.157, -6.156, 4.901], [-3.078, -6.156, 4.903], [-3.078, -3.083, 4.901], [-6.157, -3.084, 4.903], [-3.078, -1.541, 5.98], [-6.157, -1.542, 5.985], [-3.08, -4.618, 6.002], [-6.156, -4.623, 6.004], [-4.613, -1.545, 7.069], [-1.544, -1.541, 7.071], [-7.697, -4.621, 7.101], [-4.617, -4.624, 7.105], [-4.62, -0.017, 8.168], [-4.623, -3.074, 8.173], [-1.536, -3.069, 8.17], [-1.535, -0.015, 8.179], [-3.081, -3.027, 9.234], [-3.085, -0.029, 9.247], [-6.149, -0.23, 9.301], [-6.156, -2.883, 9.314], [-2.954, -4.611, 10.988], [-6.162, -4.64, 11.053], [-3.126, -1.551, 11.076], [-1.279, -0.132, 12.461], [-7.619, -3.071, 12.758], [-4.682, -3.051, 12.822], [-4.411, -0.075, 13.114], [-3.287, -4.712, 14.49], [-7.612, -2.972, 15.749], [-2.297, -0.073, 15.504], [-4.504, -3.056, 16.379], [-5.331, -0.158, 16.493], [-6.398, -4.698, 17.595], [-2.173, -3.075, 18.858], [-1.359, -0.12, 18.776], [-4.446, -0.139, 19.662], [-5.248, -3.094, 19.654], [-3.321, -4.698, 20.863], [-7.526, -3.103, 22.052], [-2.184, -0.172, 21.964], [-4.421, -3.075, 22.919], [-5.245, -0.167, 22.881], [-6.35, -4.751, 24.025]]}, "structure_relaxed_in_r2scan": {"lattice_angstrom": [[-6.157, 0.0, 0.0], [-3.079, -6.157, 0.0], [-1.681, 1.471, 40.938]], "species": ["Sn", "Sn", "Sn", "Sn", "Pd", "Sn", "Sn", "Pd", "Si", "Si", "Si", "Si", "C", "C", "C", "C", "Si", "Si", "Si", "Si", "C", "C", "C", "C", "Si", "Si", "Si", "Si", "C", "C", "C", "C", "Si", "Si", "Si", "Si", "C", "C", "C", "C", "Si", "Si", "Si", "Si", "C", "C", "C", "C", "Si", "Si", "Si", "Si", "C", "C", "C", "C", "Si", "Si", "Si", "Si", "C", "C", "C", "C", "Si", "Si", "Si", "Si", "C", "C", "C", "C", "Si", "Si", "Si", "Si", "C", "C", "C", "C", "Si", "Si", "Si", "Si", "Pd", "Pd", "Pd", "Sn", "Sn", "Sn", "Sn", "Pd", "Sn", "Sn", "Sn", "Sn", "Pd", "Sn", "Sn", "Sn", "Sn", "Pd", "Sn", "Sn", "Sn", "Sn", "Pd"], "cartesian_positions_angstrom": [[-5.805, -1.648, -15.827], [-6.524, -4.535, -15.683], [-3.503, -4.593, -14.918], [-2.65, -1.666, -14.875], [-4.676, -0.058, -13.99], [-6.219, -1.79, -12.525], [-6.183, -4.687, -12.268], [-2.937, -1.347, -12.214], [-4.49, -1.519, -10.364], [-4.317, -4.626, -10.361], [-8.007, -4.619, -10.353], [-1.63, -1.53, -10.302], [-4.606, -3.071, -9.294], [-4.636, 0.002, -9.268], [-1.547, -3.081, -9.268], [-4.595, -6.15, -9.254], [-6.15, -3.087, -8.205], [-6.158, -6.134, -8.191], [-3.081, -3.064, -8.16], [-6.151, -0.021, -8.152], [-6.154, -4.61, -7.093], [-3.08, -1.522, -7.087], [-6.155, -1.559, -7.083], [-3.078, -4.617, -7.083], [-7.694, -4.614, -5.993], [-1.539, -1.54, -5.992], [-4.617, -4.616, -5.992], [-4.618, -1.539, -5.99], [-4.616, -3.078, -4.903], [-1.54, -3.078, -4.903], [-1.538, 0.0, -4.905], [-4.618, 0.002, -4.905], [-3.079, -6.157, -3.81], [-6.157, -6.157, -3.81], [-6.157, -3.079, -3.81], [-3.079, -3.079, -3.81], [-3.079, -4.618, -2.721], [-6.157, -4.618, -2.721], [-6.157, -1.539, -2.721], [-3.079, -1.539, -2.721], [-4.618, -1.539, -1.633], [-1.539, -1.539, -1.633], [-4.618, -4.618, -1.633], [-7.696, -4.618, -1.633], [-4.618, 0.0, -0.544], [-1.539, 0.0, -0.544], [-4.618, -3.079, -0.544], [-1.539, -3.079, -0.544], [-3.079, -3.079, 0.544], [-6.157, -3.079, 0.544], [0.0, 0.0, 0.544], [-3.079, 0.0, 0.544], [-3.079, -1.539, 1.633], [-6.157, -1.539, 1.633], [-3.079, -4.618, 1.633], [-6.157, -4.618, 1.633], [-7.696, -4.618, 2.721], [-4.618, -4.618, 2.721], [-4.618, -1.539, 2.721], [-1.539, -1.539, 2.721], [-1.539, -3.079, 3.81], [-4.618, -3.079, 3.81], [-4.618, 0.0, 3.81], [-1.539, 0.0, 3.81], [-6.157, -6.154, 4.903], [-3.078, -6.154, 4.906], [-3.078, -3.084, 4.904], [-6.157, -3.085, 4.908], [-3.076, -1.538, 5.979], [-6.156, -1.54, 5.989], [-3.077, -4.618, 6.005], [-6.155, -4.624, 6.008], [-4.61, -1.542, 7.068], [-1.543, -1.539, 7.072], [-7.698, -4.621, 7.108], [-4.612, -4.624, 7.109], [-4.618, -0.016, 8.176], [-4.619, -3.071, 8.168], [-1.534, -3.069, 8.169], [-1.528, -0.014, 8.185], [-3.081, -3.002, 9.226], [-3.077, -0.044, 9.246], [-6.145, -0.246, 9.308], [-6.153, -2.894, 9.299], [-2.96, -4.563, 11.044], [-6.157, -4.638, 11.065], [-3.084, -1.571, 11.099], [-1.226, -0.172, 12.403], [-7.605, -3.063, 12.798], [-4.683, -3.023, 12.811], [-4.352, -0.06, 13.113], [-3.336, -4.709, 14.466], [-7.664, -2.939, 15.75], [-2.334, -0.066, 15.454], [-4.577, -2.996, 16.274], [-5.345, -0.146, 16.434], [-6.407, -4.702, 17.548], [-2.195, -3.062, 18.835], [-1.341, -0.118, 18.728], [-4.42, -0.135, 19.65], [-5.228, -3.101, 19.602], [-3.33, -4.721, 20.859], [-7.547, -3.106, 22.045], [-2.195, -0.184, 21.968], [-4.459, -3.083, 22.882], [-5.267, -0.188, 22.824], [-6.399, -4.742, 24.01]]}}, {"contact_face": "(021)", "contact_strains_percent": [6.8, -5.2], "area_angstrom2": 56.9, "formula": "C54Pd11Si60Sn26", "electron_barrier_eV": 0.47, "hole_barrier_eV": 1.75, "interface_energy_J_per_m2": 1.33, "rough_electron_barriers_at_the_semiconductors_upper_and_lower_faces_from_the_field_in_its_middle_eV": [0.53, 0.41], "k_mesh": [6, 4, 1], "largest_force_eV_per_angstrom": 0.052, "relaxation_settled": true, "thickest_mixed_layer_angstrom": 0.0, "contact_atoms": 37, "contact_atoms_over_3.6_angstrom_from_the_semiconductors": 25, "structure_from_the_learned_potential": {"lattice_angstrom": [[-6.157, 0.0, 0.0], [-3.079, -9.236, 0.0], [-1.361, 0.515, 36.91]], "species": ["Sn", "Sn", "Pd", "Sn", "Sn", "Sn", "Sn", "Sn", "Pd", "Pd", "Pd", "Si", "Si", "Si", "Si", "Si", "Si", "C", "C", "C", "C", "C", "C", "Si", "Si", "Si", "Si", "Si", "Si", "C", "C", "C", "C", "C", "C", "Si", "Si", "Si", "Si", "Si", "Si", "C", "C", "C", "C", "C", "C", "Si", "Si", "Si", "Si", "Si", "Si", "C", "C", "C", "C", "C", "C", "Si", "Si", "Si", "Si", "Si", "Si", "C", "C", "C", "C", "C", "C", "Si", "Si", "Si", "Si", "Si", "Si", "C", "C", "C", "C", "C", "C", "Si", "Si", "Si", "Si", "Si", "Si", "C", "C", "C", "C", "C", "C", "Si", "Si", "Si", "Si", "Si", "Si", "C", "C", "C", "C", "C", "C", "Si", "Si", "Si", "Si", "Si", "Si", "C", "C", "C", "C", "C", "C", "Si", "Si", "Si", "Si", "Si", "Si", "Pd", "Pd", "Sn", "Pd", "Sn", "Sn", "Sn", "Pd", "Sn", "Sn", "Sn", "Sn", "Sn", "Pd", "Sn", "Sn", "Sn", "Sn", "Pd", "Sn", "Sn", "Sn", "Sn", "Pd", "Sn", "Sn"], "cartesian_positions_angstrom": [[-1.609, -4.761, -14.855], [-1.994, -0.418, -14.875], [-6.28, -7.139, -14.723], [-4.678, -4.375, -14.607], [-5.1, -0.135, -14.336], [-4.516, -7.168, -12.724], [-7.864, -7.001, -12.584], [-3.031, -2.002, -12.515], [-3.092, -4.65, -12.282], [-6.167, -4.766, -12.274], [-6.134, -1.547, -12.163], [-4.637, -4.622, -10.422], [-1.534, -4.613, -10.412], [-4.664, -1.535, -10.359], [-1.47, -1.536, -10.351], [-4.994, -7.688, -10.238], [-7.328, -7.685, -10.203], [-4.62, -3.087, -9.293], [-1.54, -3.085, -9.285], [-4.621, -6.122, -9.256], [-1.542, -0.012, -9.26], [-4.616, -0.018, -9.255], [-7.694, -6.114, -9.241], [-6.157, -3.079, -8.184], [-3.08, -3.088, -8.191], [-3.081, -6.148, -8.183], [-3.081, -9.226, -8.179], [-6.155, -6.116, -8.146], [-3.076, -0.028, -8.147], [-6.158, -1.536, -7.097], [-3.08, -7.69, -7.094], [-3.081, -4.614, -7.088], [-6.157, -7.692, -7.089], [-3.08, -1.56, -7.079], [-6.156, -4.593, -7.065], [-4.622, -1.543, -5.99], [-7.698, -7.694, -5.992], [-4.617, -7.694, -5.991], [-1.536, -1.544, -5.99], [-1.545, -4.611, -5.986], [-4.613, -4.61, -5.984], [-1.54, -3.076, -4.898], [-1.54, -0.0, -4.906], [-4.618, -3.075, -4.898], [-4.618, 0.0, -4.906], [-7.697, -6.155, -4.904], [-4.618, -6.155, -4.903], [-6.157, -6.157, -3.81], [-6.157, -3.079, -3.81], [-3.079, -6.157, -3.81], [-3.079, -3.079, -3.81], [-3.079, 0.0, -3.81], [0.0, 0.0, -3.81], [-6.157, -4.618, -2.721], [-6.157, -1.539, -2.721], [-3.079, -4.618, -2.721], [-3.079, -1.539, -2.721], [-6.157, -7.696, -2.721], [-3.079, -7.696, -2.721], [-4.618, -7.696, -1.633], [-4.618, -4.618, -1.633], [-7.696, -7.696, -1.633], [-1.539, -4.618, -1.633], [-1.539, -1.539, -1.633], [-4.618, -1.539, -1.633], [-4.618, -6.157, -0.544], [-4.618, -3.079, -0.544], [-7.696, -6.157, -0.544], [-1.539, -3.079, -0.544], [-1.539, 0.0, -0.544], [-4.618, 0.0, -0.544], [-3.079, -9.236, 0.544], [-3.079, -6.157, 0.544], [-6.157, -9.236, 0.544], [-6.157, -6.157, 0.544], [-6.157, -3.079, 0.544], [-3.079, -3.079, 0.544], [-3.079, -7.696, 1.633], [-3.079, -4.618, 1.633], [-6.157, -7.696, 1.633], [-6.157, -4.618, 1.633], [-6.157, -1.539, 1.633], [-3.079, -1.539, 1.633], [-4.618, -1.539, 2.721], [-7.696, -7.696, 2.721], [-1.539, -1.539, 2.721], [-4.618, -7.696, 2.721], [-4.618, -4.618, 2.721], [-1.539, -4.618, 2.721], [-7.696, -9.236, 3.81], [-7.696, -6.157, 3.81], [-4.618, -9.236, 3.81], [-4.618, -6.157, 3.81], [-4.618, -3.079, 3.81], [-1.539, -3.079, 3.81], [-3.08, -3.072, 4.892], [-6.158, -9.23, 4.906], [-6.155, -3.076, 4.889], [-3.076, -9.226, 4.904], [-3.078, -6.177, 4.903], [-6.159, -6.175, 4.902], [-3.085, -4.627, 5.953], [-6.163, -4.628, 5.96], [-6.146, -1.527, 5.974], [-3.077, -1.526, 5.994], [-6.161, -7.708, 6.036], [-3.074, -7.706, 6.046], [-1.553, -4.618, 7.024], [-4.619, -4.616, 7.024], [-1.517, -1.54, 7.057], [-4.624, -1.533, 7.08], [-4.625, -7.711, 7.143], [-7.688, -7.712, 7.165], [-1.53, -3.091, 8.085], [-4.631, -3.092, 8.093], [-4.64, -6.129, 8.174], [-7.706, -6.123, 8.185], [-1.513, -0.037, 8.222], [-4.603, -0.03, 8.289], [-6.162, -3.3, 9.185], [-3.08, -2.962, 9.133], [-6.164, -5.719, 9.227], [-3.106, -5.942, 9.209], [-3.02, -0.412, 9.317], [-6.169, -0.166, 9.378], [-6.362, -1.869, 11.07], [-3.084, -4.451, 11.046], [-2.951, -7.433, 11.372], [-5.295, -9.107, 11.565], [-6.339, -6.668, 11.655], [-3.792, -1.981, 11.706], [-7.027, -4.022, 12.745], [-4.494, -7.334, 13.624], [-0.275, -0.661, 13.548], [-3.65, -4.704, 13.798], [-6.523, -9.166, 14.147], [-5.489, -2.882, 15.367], [-2.585, -7.231, 15.531], [-7.659, -4.546, 15.638], [-2.407, -1.932, 16.058], [-5.742, -6.545, 15.949], [-0.297, -0.184, 17.528], [-3.457, -4.86, 17.614], [-4.502, -2.183, 17.877], [-6.48, -8.633, 18.073], [-6.53, -4.121, 18.214], [-2.634, -6.869, 19.724], [-2.471, -2.305, 19.75], [-4.497, -8.881, 20.014], [-5.685, -6.234, 20.259], [-5.566, -1.614, 20.351]]}, "structure_relaxed_in_r2scan": {"lattice_angstrom": [[-6.157, 0.0, 0.0], [-3.079, -9.236, 0.0], [-1.376, 0.52, 36.785]], "species": ["Sn", "Sn", "Pd", "Sn", "Sn", "Sn", "Sn", "Sn", "Pd", "Pd", "Pd", "Si", "Si", "Si", "Si", "Si", "Si", "C", "C", "C", "C", "C", "C", "Si", "Si", "Si", "Si", "Si", "Si", "C", "C", "C", "C", "C", "C", "Si", "Si", "Si", "Si", "Si", "Si", "C", "C", "C", "C", "C", "C", "Si", "Si", "Si", "Si", "Si", "Si", "C", "C", "C", "C", "C", "C", "Si", "Si", "Si", "Si", "Si", "Si", "C", "C", "C", "C", "C", "C", "Si", "Si", "Si", "Si", "Si", "Si", "C", "C", "C", "C", "C", "C", "Si", "Si", "Si", "Si", "Si", "Si", "C", "C", "C", "C", "C", "C", "Si", "Si", "Si", "Si", "Si", "Si", "C", "C", "C", "C", "C", "C", "Si", "Si", "Si", "Si", "Si", "Si", "C", "C", "C", "C", "C", "C", "Si", "Si", "Si", "Si", "Si", "Si", "Pd", "Pd", "Sn", "Pd", "Sn", "Sn", "Sn", "Pd", "Sn", "Sn", "Sn", "Sn", "Sn", "Pd", "Sn", "Sn", "Sn", "Sn", "Pd", "Sn", "Sn", "Sn", "Sn", "Pd", "Sn", "Sn"], "cartesian_positions_angstrom": [[-1.582, -4.666, -14.741], [-1.582, -0.395, -14.544], [-6.222, -7.049, -14.739], [-4.647, -4.461, -14.619], [-4.685, -0.285, -14.37], [-4.524, -7.123, -12.678], [-7.874, -7.072, -12.641], [-3.04, -2.013, -12.364], [-3.076, -4.658, -12.281], [-6.162, -4.767, -12.269], [-6.186, -1.49, -12.302], [-4.621, -4.63, -10.414], [-1.529, -4.627, -10.41], [-4.829, -1.542, -10.344], [-1.322, -1.538, -10.324], [-4.971, -7.688, -10.214], [-7.335, -7.684, -10.21], [-4.626, -3.095, -9.295], [-1.527, -3.095, -9.289], [-4.614, -6.123, -9.244], [-1.533, -0.016, -9.25], [-4.621, -0.02, -9.259], [-7.692, -6.121, -9.24], [-6.154, -3.094, -8.177], [-3.078, -3.086, -8.207], [-3.075, -6.15, -8.179], [-3.076, -9.219, -8.167], [-6.152, -6.124, -8.147], [-3.078, -0.035, -8.16], [-6.156, -1.541, -7.093], [-3.078, -7.688, -7.081], [-3.078, -4.611, -7.088], [-6.156, -7.7, -7.089], [-3.079, -1.561, -7.081], [-6.155, -4.604, -7.056], [-4.62, -1.544, -5.992], [-7.694, -7.697, -5.992], [-4.618, -7.697, -5.992], [-1.536, -1.544, -5.992], [-1.544, -4.612, -5.986], [-4.61, -4.612, -5.985], [-1.54, -3.076, -4.897], [-1.54, -0.002, -4.903], [-4.618, -3.076, -4.896], [-4.618, -0.001, -4.903], [-7.697, -6.158, -4.902], [-4.617, -6.157, -4.902], [-6.157, -6.157, -3.81], [-6.157, -3.079, -3.81], [-3.079, -6.157, -3.81], [-3.079, -3.079, -3.81], [-3.079, 0.0, -3.81], [0.0, 0.0, -3.81], [-6.157, -4.618, -2.721], [-6.157, -1.539, -2.721], [-3.079, -4.618, -2.721], [-3.079, -1.539, -2.721], [-6.157, -7.696, -2.721], [-3.079, -7.696, -2.721], [-4.618, -7.696, -1.633], [-4.618, -4.618, -1.633], [-7.696, -7.696, -1.633], [-1.539, -4.618, -1.633], [-1.539, -1.539, -1.633], [-4.618, -1.539, -1.633], [-4.618, -6.157, -0.544], [-4.618, -3.079, -0.544], [-7.696, -6.157, -0.544], [-1.539, -3.079, -0.544], [-1.539, 0.0, -0.544], [-4.618, 0.0, -0.544], [-3.079, -9.236, 0.544], [-3.079, -6.157, 0.544], [-6.157, -9.236, 0.544], [-6.157, -6.157, 0.544], [-6.157, -3.079, 0.544], [-3.079, -3.079, 0.544], [-3.079, -7.696, 1.633], [-3.079, -4.618, 1.633], [-6.157, -7.696, 1.633], [-6.157, -4.618, 1.633], [-6.157, -1.539, 1.633], [-3.079, -1.539, 1.633], [-4.618, -1.539, 2.721], [-7.696, -7.696, 2.721], [-1.539, -1.539, 2.721], [-4.618, -7.696, 2.721], [-4.618, -4.618, 2.721], [-1.539, -4.618, 2.721], [-7.696, -9.236, 3.81], [-7.696, -6.157, 3.81], [-4.618, -9.236, 3.81], [-4.618, -6.157, 3.81], [-4.618, -3.079, 3.81], [-1.539, -3.079, 3.81], [-3.081, -3.07, 4.892], [-6.158, -9.23, 4.909], [-6.155, -3.074, 4.89], [-3.076, -9.224, 4.906], [-3.077, -6.175, 4.904], [-6.16, -6.172, 4.905], [-3.083, -4.624, 5.948], [-6.163, -4.623, 5.959], [-6.146, -1.526, 5.97], [-3.079, -1.526, 5.99], [-6.159, -7.706, 6.035], [-3.072, -7.705, 6.043], [-1.554, -4.613, 7.027], [-4.617, -4.612, 7.021], [-1.518, -1.54, 7.05], [-4.626, -1.53, 7.081], [-4.622, -7.71, 7.142], [-7.686, -7.708, 7.168], [-1.534, -3.082, 8.084], [-4.632, -3.088, 8.082], [-4.627, -6.123, 8.168], [-7.702, -6.114, 8.183], [-1.51, -0.045, 8.209], [-4.604, -0.028, 8.297], [-6.159, -3.291, 9.188], [-3.091, -2.98, 9.145], [-6.154, -5.726, 9.235], [-3.097, -5.922, 9.214], [-3.013, -0.384, 9.331], [-6.18, -0.184, 9.372], [-6.338, -1.874, 11.081], [-3.112, -4.452, 11.048], [-2.959, -7.446, 11.348], [-5.243, -9.138, 11.556], [-6.34, -6.733, 11.621], [-3.771, -1.99, 11.754], [-6.991, -4.076, 12.76], [-4.486, -7.331, 13.587], [-0.303, -0.689, 13.594], [-3.59, -4.745, 13.769], [-6.512, -9.142, 14.141], [-5.412, -2.93, 15.302], [-2.557, -7.237, 15.521], [-7.632, -4.497, 15.59], [-2.374, -1.914, 16.02], [-5.697, -6.516, 15.928], [-0.261, -0.21, 17.472], [-3.422, -4.902, 17.578], [-4.49, -2.302, 17.81], [-6.512, -8.646, 18.053], [-6.566, -4.154, 18.165], [-2.617, -6.906, 19.633], [-2.571, -2.286, 19.776], [-4.508, -8.9, 19.9], [-5.621, -6.264, 20.118], [-5.717, -1.767, 20.21]]}}, {"contact_face": "(010)", "contact_strains_percent": [-4.3, -5.2], "area_angstrom2": 37.9, "formula": "C40Pd8Si44Sn22", "electron_barrier_eV": 0.7, "hole_barrier_eV": 1.52, "interface_energy_J_per_m2": 1.46, "rough_electron_barriers_at_the_semiconductors_upper_and_lower_faces_from_the_field_in_its_middle_eV": [0.41, 1.0], "k_mesh": [4, 4, 1], "largest_force_eV_per_angstrom": 0.065, "relaxation_settled": true, "thickest_mixed_layer_angstrom": 0.0, "contact_atoms": 30, "contact_atoms_over_3.6_angstrom_from_the_semiconductors": 23, "structure_from_the_learned_potential": {"lattice_angstrom": [[6.157, 0.0, 0.0], [0.0, 6.157, 0.0], [-0.381, 4.052, 42.944]], "species": ["Sn", "Sn", "Sn", "Sn", "Pd", "Pd", "Pd", "Pd", "Si", "Si", "Si", "Si", "C", "C", "C", "C", "Si", "Si", "Si", "Si", "C", "C", "C", "C", "Si", "Si", "Si", "Si", "C", "C", "C", "C", "Si", "Si", "Si", "Si", "C", "C", "C", "C", "Si", "Si", "Si", "Si", "C", "C", "C", "C", "Si", "Si", "Si", "Si", "C", "C", "C", "C", "Si", "Si", "Si", "Si", "C", "C", "C", "C", "Si", "Si", "Si", "Si", "C", "C", "C", "C", "Si", "Si", "Si", "Si", "C", "C", "C", "C", "Si", "Si", "Si", "Si", "C", "C", "C", "C", "Si", "Si", "Si", "Si", "Sn", "Sn", "Sn", "Pd", "Pd", "Sn", "Sn", "Sn", "Sn", "Sn", "Sn", "Sn", "Sn", "Sn", "Sn", "Sn", "Pd", "Pd", "Sn", "Sn", "Sn", "Sn"], "cartesian_positions_angstrom": [[4.611, 3.071, -13.955], [1.531, 3.099, -13.983], [1.557, 0.019, -13.966], [4.638, 6.148, -13.984], [0.005, 4.628, -12.188], [3.08, 1.548, -12.188], [3.081, 4.628, -12.193], [0.005, 1.548, -12.19], [1.54, 4.623, -10.363], [4.617, 4.627, -10.366], [4.618, 1.545, -10.366], [1.539, 1.542, -10.362], [4.618, 3.085, -9.266], [4.616, 0.006, -9.261], [1.538, 6.161, -9.255], [1.538, 3.083, -9.26], [-0.003, 3.084, -8.176], [3.08, 0.005, -8.171], [6.154, 0.003, -8.171], [3.081, 3.082, -8.177], [0.002, 1.546, -7.084], [3.076, 1.546, -7.083], [0.003, 4.62, -7.081], [3.075, 4.619, -7.085], [4.618, 1.54, -5.994], [1.541, 4.621, -5.988], [4.616, 4.621, -5.994], [1.539, 1.54, -5.989], [1.538, 0.002, -4.897], [1.538, 3.08, -4.9], [4.617, 0.001, -4.901], [4.617, 3.08, -4.904], [3.079, 3.079, -3.81], [3.079, 0.0, -3.81], [6.157, 3.079, -3.81], [6.157, 0.0, -3.81], [3.079, 4.618, -2.721], [3.079, 1.539, -2.721], [6.157, 4.618, -2.721], [6.157, 1.539, -2.721], [4.618, 1.539, -1.633], [4.618, 4.618, -1.633], [1.539, 1.539, -1.633], [1.539, 4.618, -1.633], [4.618, 3.079, -0.544], [4.618, 0.0, -0.544], [1.539, 3.079, -0.544], [1.539, 0.0, -0.544], [0.0, 0.0, 0.544], [0.0, 3.079, 0.544], [3.079, 0.0, 0.544], [3.079, 3.079, 0.544], [0.0, 1.539, 1.633], [0.0, 4.618, 1.633], [3.079, 1.539, 1.633], [3.079, 4.618, 1.633], [1.539, 4.618, 2.721], [1.539, 1.539, 2.721], [4.618, 4.618, 2.721], [4.618, 1.539, 2.721], [1.539, 0.0, 3.81], [1.539, 3.079, 3.81], [4.618, 0.0, 3.81], [4.618, 3.079, 3.81], [3.081, 3.073, 4.898], [3.078, -0.001, 4.895], [6.157, 3.073, 4.897], [6.158, -0.002, 4.895], [6.154, 4.615, 5.986], [6.154, 1.534, 5.992], [3.078, 4.615, 5.986], [3.076, 1.536, 5.993], [1.538, 1.539, 7.074], [1.538, 4.608, 7.069], [4.618, 4.62, 7.077], [4.617, 1.528, 7.082], [1.534, -0.009, 8.153], [4.617, 3.078, 8.16], [1.538, 3.078, 8.178], [4.615, 6.15, 8.196], [3.096, 3.079, 9.248], [3.043, 6.144, 9.259], [6.138, 3.08, 9.254], [0.03, 6.15, 9.266], [3.07, 4.602, 10.366], [3.058, 1.541, 10.329], [0.018, 1.55, 10.344], [0.011, 4.601, 10.366], [4.615, 1.196, 11.305], [4.623, 4.976, 11.373], [1.542, 4.284, 11.437], [1.542, 1.825, 11.439], [1.596, 6.11, 13.436], [4.185, 1.596, 13.816], [4.413, 4.788, 14.033], [3.801, 3.042, 15.938], [5.977, 6.552, 15.422], [1.19, 2.793, 15.301], [1.262, 0.66, 17.8], [2.987, 4.258, 18.197], [5.868, 4.337, 17.377], [1.027, 2.876, 20.047], [4.151, 0.917, 17.509], [4.388, 2.107, 20.155], [4.317, 3.964, 22.737], [1.26, 4.168, 22.786], [1.09, 7.201, 22.696], [4.119, 6.968, 22.804], [2.712, 8.666, 24.555], [5.794, 5.606, 24.603], [1.645, 4.521, 26.09], [4.712, 3.583, 26.052], [0.703, 7.621, 26.052], [3.776, 6.666, 26.109]]}, "structure_relaxed_in_r2scan": {"lattice_angstrom": [[6.157, 0.0, 0.0], [0.0, 6.157, 0.0], [-0.413, 4.056, 42.759]], "species": ["Sn", "Sn", "Sn", "Sn", "Pd", "Pd", "Pd", "Pd", "Si", "Si", "Si", "Si", "C", "C", "C", "C", "Si", "Si", "Si", "Si", "C", "C", "C", "C", "Si", "Si", "Si", "Si", "C", "C", "C", "C", "Si", "Si", "Si", "Si", "C", "C", "C", "C", "Si", "Si", "Si", "Si", "C", "C", "C", "C", "Si", "Si", "Si", "Si", "C", "C", "C", "C", "Si", "Si", "Si", "Si", "C", "C", "C", "C", "Si", "Si", "Si", "Si", "C", "C", "C", "C", "Si", "Si", "Si", "Si", "C", "C", "C", "C", "Si", "Si", "Si", "Si", "C", "C", "C", "C", "Si", "Si", "Si", "Si", "Sn", "Sn", "Sn", "Pd", "Pd", "Sn", "Sn", "Sn", "Sn", "Sn", "Sn", "Sn", "Sn", "Sn", "Sn", "Sn", "Pd", "Pd", "Sn", "Sn", "Sn", "Sn"], "cartesian_positions_angstrom": [[4.62, 3.086, -13.976], [1.548, 3.085, -13.986], [1.533, 0.002, -13.972], [4.611, 6.158, -13.995], [0.0, 4.624, -12.19], [3.077, 1.547, -12.189], [3.075, 4.622, -12.181], [0.001, 1.548, -12.188], [1.532, 4.622, -10.36], [4.622, 4.62, -10.361], [4.6, 1.54, -10.362], [1.558, 1.541, -10.362], [4.619, 3.079, -9.263], [4.619, 0.002, -9.262], [1.538, 6.16, -9.262], [1.537, 3.08, -9.264], [-0.0, 3.079, -8.177], [3.078, 0.002, -8.177], [6.157, 0.003, -8.176], [3.078, 3.079, -8.178], [-0.0, 1.541, -7.082], [3.078, 1.541, -7.083], [-0.0, 4.619, -7.084], [3.078, 4.619, -7.084], [4.618, 1.54, -5.994], [1.538, 4.619, -5.994], [4.618, 4.619, -5.994], [1.539, 1.54, -5.994], [1.539, 0.001, -4.899], [1.539, 3.079, -4.899], [4.618, 0.001, -4.899], [4.618, 3.079, -4.899], [3.079, 3.079, -3.81], [3.079, 0.0, -3.81], [6.157, 3.079, -3.81], [6.157, 0.0, -3.81], [3.079, 4.618, -2.721], [3.079, 1.539, -2.721], [6.157, 4.618, -2.721], [6.157, 1.539, -2.721], [4.618, 1.539, -1.633], [4.618, 4.618, -1.633], [1.539, 1.539, -1.633], [1.539, 4.618, -1.633], [4.618, 3.079, -0.544], [4.618, 0.0, -0.544], [1.539, 3.079, -0.544], [1.539, 0.0, -0.544], [0.0, 0.0, 0.544], [0.0, 3.079, 0.544], [3.079, 0.0, 0.544], [3.079, 3.079, 0.544], [0.0, 1.539, 1.633], [0.0, 4.618, 1.633], [3.079, 1.539, 1.633], [3.079, 4.618, 1.633], [1.539, 4.618, 2.721], [1.539, 1.539, 2.721], [4.618, 4.618, 2.721], [4.618, 1.539, 2.721], [1.539, 0.0, 3.81], [1.539, 3.079, 3.81], [4.618, 0.0, 3.81], [4.618, 3.079, 3.81], [3.081, 3.079, 4.901], [3.079, 0.001, 4.9], [6.156, 3.079, 4.901], [6.158, 0.001, 4.9], [6.159, 4.619, 5.996], [6.16, 1.539, 5.999], [3.082, 4.62, 5.996], [3.083, 1.539, 5.999], [1.544, 1.546, 7.087], [1.542, 4.614, 7.082], [4.622, 4.624, 7.088], [4.622, 1.533, 7.092], [1.543, -0.002, 8.168], [4.624, 3.081, 8.174], [1.545, 3.085, 8.191], [4.624, 6.154, 8.208], [3.104, 3.082, 9.273], [3.052, 6.15, 9.278], [6.146, 3.087, 9.272], [0.038, 6.153, 9.283], [3.083, 4.609, 10.383], [3.062, 1.545, 10.355], [0.021, 1.558, 10.365], [0.025, 4.609, 10.385], [4.621, 1.217, 11.341], [4.635, 4.936, 11.421], [1.557, 4.323, 11.469], [1.543, 1.814, 11.471], [1.592, 6.125, 13.476], [4.162, 1.614, 13.856], [4.427, 4.817, 14.102], [4.026, 3.006, 16.013], [6.026, 6.67, 15.439], [1.326, 2.833, 15.536], [1.152, 0.694, 17.906], [2.886, 4.308, 18.097], [5.889, 4.298, 17.75], [0.997, 2.712, 20.077], [4.178, 0.835, 17.564], [4.103, 2.236, 20.136], [4.441, 3.836, 22.68], [1.379, 4.343, 22.568], [0.887, 7.245, 22.63], [3.929, 6.76, 22.605], [2.643, 8.634, 24.262], [5.735, 5.58, 24.456], [1.57, 4.436, 25.931], [4.645, 3.549, 25.915], [0.664, 7.588, 25.938], [3.736, 6.698, 25.942]]}}], "notes_on_the_results": {"notes": ["the search could add or remove atoms at the chemical potentials given, as if from a reservoir, and the interface energy includes what that gained; had the two crystals been their only source, with pure elements left over, the same cells would give 2.04 J/m², or less if those elements reacted in turn"]}, "run_times": ["structure search with the learned potential PET-MAD, 5 runs (107 to 163 atoms): 497 to 931 s each on 16 vCPUs (AMD EPYC).", "r²SCAN relaxation in our DFT code, 4 runs (107 to 163 atoms): 53 to 214 s each on 16 vCPUs (AMD EPYC).", "r²SCAN single point in our DFT code (163 atoms): 1,037 s on 16 vCPUs (Intel Xeon).", "r²SCAN single point in our DFT code, 3 runs (107 to 151 atoms): 160 to 205 s each on 16 vCPUs (AMD EPYC, Intel Xeon)."]}